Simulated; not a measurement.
{"fragment": "SiClCH3", "formula": "SiCH3Cl", "face": "hexagonal MoSi₂(10-11)", "about": "Part of a network of reactions for the thermal atomic layer deposition of MoSi2 on itself. The slab was cut from the crystal at rev-vdW-DF2's lattice (a = 4.612, c = 6.600 Å), and is 6.8 Å thick, with its lowest 45% of atoms held and Si outermost. In rev-vdW-DF2 it had the lowest surface energy, by only 0.7%, of 24 endings of 6 low-index faces that aren't polar, each in its smallest cell, at chemical potentials midway between those of the film's equilibria with its two neighbouring solids. In rev-vdW-DF2's tests of this slab with Cl, CO and an adatom, a finer k-mesh than the energies' moved an energy of adsorption by up to 0.02 eV (1.5%), a wider cell (where the site was the same) by 0.02 eV (1.3%), and more held layers by 0.03 eV (2.0%), where the percentages are of those energies' mean size. The solid MoSi2 of a cycle's reactions is the usual form, against which this one's static energy is +0.028 eV an atom in rev-vdW-DF2. The film is taken to be this form of the crystal, though it may grow in another, or be amorphous.", "method": "Plane-wave PAW DFT. rev-vdW-DF2 made the structures and vibrations, from starts that learned potentials proposed, and r²SCAN+rVV10, optB88-vdW and RPBE are single points on those structures. optB88-vdW is close kin to rev-vdW-DF2, so their agreement shows little, and RPBE has no dispersion, so it binds large fragments too weakly. A star marks what is adsorbed. Each fragment is alone in its cell on a clean face, where a film that grows is crowded and rough. Energies are electronic, with no zero-point energy unless they say so. The slab is Mo18Si42, with its lowest 27 atoms held, in a cell of 1.07 nm² by 22.5 Å, with a dipole correction. Its k-mesh is 2×2 shifted for structures and 3×3 for energies, which are extrapolated from a Gaussian smearing of 0.2 eV. Each energy had a search for lower electronic states. rev-vdW-DF2's also tested for a magnet, and the other methods have spin only where it found one. Free molecules and solids were relaxed in rev-vdW-DF2 too, in cells and meshes of their own, and each method has one cutoff for them and the slab. Atoms count as bonded within 1.22 times the sum of their covalent radii plus 0.1 Å, and hollows of different stacking aren't told apart. Wavenumbers are with the slab held still, so by the reduced mass the stretch of a bond to one of its atoms is too low, by up to about half where that atom is much the lighter.", "search": "The learned potential PET-MAD relaxed 112 starts, which were made by docking it at random sites. It then tried 64 changes to the lowest. Another learned potential relaxed 144 more starts. DFT relaxed 5 of the proposed structures.", "known_errors": ["Against 9 binding energies of H, O and small molecules on Ru, Rh and Ir, derived from measurements, the mean absolute error was 0.33 eV (29% of the mean size) in rev-vdW-DF2, 0.49 (43%) in r²SCAN+rVV10, 0.33 (29%) in optB88-vdW and 0.29 (25%) in RPBE. In rev-vdW-DF2, all of them were too strong. RPBE's error is mostly that of NH₃ and two alkanes, which it binds too weakly or not at all. In rev-vdW-DF2, 7 differences between them of over 0.2 eV (0.61 on average) were 25% off, and 100% had the right sign. So rev-vdW-DF2 missed our pass mark (0.2 eV and 25%, with differences under 50% off and 85% right in sign). Trends between faces are barely tested. No measured case had a halogen, a precursor or a large ligand, or was on Mo or a compound.", "A random 75 early fragments were searched again, about three times as hard and from another seed. In rev-vdW-DF2 that found a state over 0.1 eV lower (3% of a mean formation energy) in 6 of them, by at most 0.8 eV. The larger ones among them had had about 50 to 65 starts on PET-MAD, where later ones have 112."], "first_starts_that_became_something_else_on_PET-MAD": {"SiCH3* + Cl*": 13}, "formation_energy_eV": {"reaction": "CH4(g) + SiH4(g) + HCl(g) → SiClCH3* + 3 H2(g)", "rev-vdW-DF2": -1.6, "r²SCAN+rVV10": -1.64, "optB88-vdW": -1.59, "RPBE": -0.7, "range": "0.94 eV, 68% of their mean size (0.05 eV without RPBE)", "signs": "agree"}, "in_rev-vdW-DF2": {"bonded": "Si to 1 Mo and 1 Si", "bonds_to_the_slab_Å": {"Si5–Si(s)": [2.43], "Si5–Mo(s)": [2.51]}, "own_bonds_Å": {"C1–H2": 1.1, "C1–H3": 1.1, "C1–H4": 1.1, "C1–Si5": 1.88, "Si5–Cl6": 2.12}, "bader_charge_e": -0.02, "bader_charges_e": {"C1": -0.72, "H2": 0.02, "H3": 0.03, "H4": 0.03, "Si5": 1.37, "Cl6": -0.75}, "work_function_eV": {"clean": 5.07, "with_it": 4.9}, "d_band_centre_of_the_bonded_atoms_when_clean_eV": -0.1, "largest_move_of_a_slab_atom_Å": 0.44, "wavenumbers_cm-1": "41 73 116 127 164 188 228 269 454 682 738 779 1225 1386 1391 2934 3013 3032", "poses_and_their_eV_above_it_on_the_structures_mesh": [["Si to 1 Mo and 1 Si", 0.0], ["Si to 1 Mo and 1 Si", 0.04], ["Si to 2 Si", 0.36]], "structure_Å": "C1 0.00 0.00 2.66; H2 -0.62 0.84 2.32; H3 0.92 0.40 3.11; H4 -0.54 -0.56 3.44; Si5 0.45 -1.12 1.23; Cl6 1.37 -2.75 2.22; Mo(s) 0.95 -0.58 -1.17; Si(s) -1.50 -2.07 0.12"}, "run_times": ["a search for a fragment's poses with the learned potential PET-MAD (66 atoms): 572 s on 16 vCPUs (Intel Xeon).", "relaxations with a learned potential, and not DFT (66 atoms): 30 s on one shared H100.", "rev-vdW-DF2 relaxation of a slab, 6 runs (60 to 66 atoms): 35 to 150 s each on 16 vCPUs (AMD EPYC, Intel Xeon).", "rev-vdW-DF2 single point on a slab, with a search for lower electronic states, 3 runs (60 to 66 atoms): 17 to 251 s each on 16 vCPUs (AMD EPYC, Intel Xeon).", "r²SCAN+rVV10 single point on a slab, with a search for lower electronic states, 2 runs (60 to 66 atoms): 61 to 179 s each on 16 vCPUs (AMD EPYC, Intel Xeon).", "optB88-vdW single point on a slab, with a search for lower electronic states, 2 runs (60 to 66 atoms): 29 to 101 s each on 16 vCPUs (AMD EPYC, Intel Xeon).", "RPBE single point on a slab, with a search for lower electronic states, 2 runs (60 to 66 atoms): 34 s each on 16 vCPUs (AMD EPYC, Intel Xeon).", "rev-vdW-DF2 force constants of an adsorbate by finite differences in the DFT code (66 atoms): 529 s on 16 vCPUs (Intel Xeon)."]}